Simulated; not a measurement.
{"formula": "GdFeON", "space_group": "Pca2_1", "property": "effective masses", "method": {"name": "r²SCAN without spin–orbit coupling or phonons, as the bare bands' conductivity masses, averaged over each edge's carriers at 300 K", "program": "The DFT code and BoltzTraP2 26.3.1", "known_error": "We have no test on magnets or on bands as narrow as its holes', whose masses depend strongly on the functional, and whose real carriers often hop as small polarons."}, "notes": ["A carrier's mass is the harmonic mean over directions.", "The distance to the next band is the least at one k-point, among the states within 0.1 eV of the edge.", "Spin–orbit coupling on its heavy atoms can change the masses markedly.", "The moments are held in their order, which a real crystal may have lost at 300 K. Another order, even of nearly the same energy, can halve or double a heavy mass.", "Coordinates of k are in the reciprocal axes of the conventional cell.", "The remaining notes are on the crystal's structure and ground state.", "r²SCAN can choose the wrong magnetic order, or give one to a crystal that really has none."], "caution": "Some of these results are doubtful; see the notes after them.", "structure": {"cell": {"a": 5.567, "b": 7.725, "c": 5.453}, "sites": [["Gd", "4a", 0.0239, 0.1467, 0], ["Fe", "4a", 0.0993, 0.468, 0.3835], ["O", "4a", 0.2503, 0.9815, 0.7559], ["N", "4a", 0.1196, 0.3871, 0.718]], "relaxed_in": "r²SCAN", "starting_structure": "a calculated one from the Open Quantum Materials Database"}, "values": {"electron_mass_mₑ": 2.2, "electron_masses_by_direction_mₑ": {"along a": 1.3, "along c": 1.8, "along b": 25}, "electron_density_of_states_mass_mₑ": 3.9, "effective_density_of_conduction_states_at_300_K_per_cm3": 1.9e+20, "conduction_bottom_at": "zone-boundary point k = (0, 0.5, 0)", "distance_to_the_next_conduction_band_of_its_spin_eV": 0.25, "hole_mass_mₑ": 6.0, "hole_masses_by_direction_mₑ": {"along a": 3.3, "along c": 5.7, "along b": 45}, "hole_density_of_states_mass_mₑ": 12, "effective_density_of_valence_states_at_300_K_per_cm3": 1.1e+21, "valence_top_at": "near k = (0.34, 0.18, 0.26)", "distance_to_the_next_valence_band_of_its_spin_eV": 0.01}, "ground_state": {"method": "r²SCAN", "program": "dft", "energy_above_hull_meV_per_atom": 93, "magnetic_order": "antiferromagnetic", "kind_of_order_is_decided_in_this_method": false}, "notes_on_the_results": {"notes": ["HSE06 puts the conduction bottom at zone-boundary point k = (0.5, 0.5, 0), so the electrons' masses may differ from these.", "The gap of these bands, 1.26 eV, is well under HSE06's, 2.74, but HSE06 can overstate the gaps of such compounds, so either may be the nearer.", "The remaining notes are on the crystal's structure and ground state.", "The magnetic order is undecided, since the lowest states are too close to rank with confidence.", "The gap depends on the order: in r²SCAN and on the same k-points, another state, with a net moment of 3.5 μB per formula unit, has a gap that is 0.17 eV narrower.", "A non-collinear magnetic order, of which none was calculated, is likely to be lower.", "Without a U, the gap in r²SCAN of a compound with moments on an open d shell can be several times too narrow."]}, "run_times": {"this_property": ["r²SCAN single point with band energies, 7 runs (16 atoms, 192 k-points, spin-polarised): from 38 s (bands at 2 k-points) to 3.0 min (bands at 320 k-points) on 16 vCPUs (Intel Xeon), summing to 13 min.", "BoltzTraP2, band interpolation and Boltzmann transport (16 atoms, 14 bands, 693 irreducible k-points): 32 s on 4 vCPUs (Intel Xeon).", "Together these used 3.5 vCPU-hours."]}}